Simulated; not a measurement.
{"fragment": "Ir(cyclo[CCHCHCHCH])(CH2CHCHCH2)", "formula": "IrC9H10", "face": "Ir(211)", "about": "Part of a network of reactions for the thermal atomic layer deposition of Ir on itself. The slab was cut from the crystal at rev-vdW-DF2's lattice (a = 3.859 Å), and is 8.5 Å thick, with its lowest 50% of atoms held. It has (111) terraces three atoms wide, between (100) steps. In rev-vdW-DF2's tests of this slab with Cl, CO and an adatom, a finer k-mesh than the energies' moved an energy of adsorption by up to 0.008 eV (0.4%), a wider cell (where the site was the same) by 0.009 eV (0.5%), and more held layers by 0.02 eV (1.2%), where the percentages are of those energies' mean size.", "method": "Plane-wave PAW DFT. rev-vdW-DF2 made the structures and vibrations, from starts that learned potentials proposed, and r²SCAN+rVV10, optB88-vdW and RPBE are single points on those structures. optB88-vdW is close kin to rev-vdW-DF2, so their agreement shows little, and RPBE has no dispersion, so it binds large fragments too weakly. A star marks what is adsorbed. Each fragment is alone in its cell on a clean face, where a film that grows is crowded and rough. Energies are electronic, with no zero-point energy unless they say so. The slab is Ir120, with its lowest 60 atoms held, in a cell of 1.82 nm² by 25 Å, with a dipole correction. Its k-mesh is 2×2 shifted for structures and 2×2 shifted for energies, which are extrapolated from a Gaussian smearing of 0.2 eV. Each energy had a search for lower electronic states. rev-vdW-DF2's also tested for a magnet, and the other methods have spin only where it found one. Free molecules and solids were relaxed in rev-vdW-DF2 too, in cells and meshes of their own, and each method has one cutoff for them and the slab. Atoms count as bonded within 1.22 times the sum of their covalent radii plus 0.1 Å, and hollows of different stacking aren't told apart. Wavenumbers are with the slab held still, so by the reduced mass the stretch of a bond to one of its atoms is too low, by up to about half where that atom is much the lighter.", "search": "The learned potential PET-MAD relaxed 112 starts, which were made by docking it at random sites. It then tried 96 changes to the lowest. Another learned potential relaxed 144 more starts. DFT relaxed 4 of the proposed structures.", "known_errors": ["Against 9 binding energies of H, O and small molecules on Ru, Rh and Ir, derived from measurements, the mean absolute error was 0.33 eV (29% of the mean size) in rev-vdW-DF2, 0.49 (43%) in r²SCAN+rVV10, 0.33 (29%) in optB88-vdW and 0.29 (25%) in RPBE. In rev-vdW-DF2, all of them were too strong. RPBE's error is mostly that of NH₃ and two alkanes, which it binds too weakly or not at all. In rev-vdW-DF2, 7 differences between them of over 0.2 eV (0.61 on average) were 25% off, and 100% had the right sign. So rev-vdW-DF2 missed our pass mark (0.2 eV and 25%, with differences under 50% off and 85% right in sign). Trends between faces are barely tested. No measured case had a halogen, a precursor or a large ligand, or was on Mo or a compound.", "In all 26 whole reactions that were checked against tabulated enthalpies (of metal halides, carbonyls and RuO₄), all four methods put the way from the gaseous precursor to the film too far uphill, by a mean 1.6 to 1.9 eV a molecule (47% to 57% of the mean size). Their spread doesn't show this error, and how it's shared among the steps is unknown.", "A random 75 early fragments were searched again, about three times as hard and from another seed. In rev-vdW-DF2 that found a state over 0.1 eV lower (3% of a mean formation energy) in 6 of them, by at most 0.8 eV. The larger ones among them had had about 50 to 65 starts on PET-MAD, where later ones have 112."], "first_starts_that_became_something_else_on_PET-MAD": {"Ir(cyclo[CCHCHCHCH])(CH2CHCCH2)* + H*": 3, "IrH(cyclo[CCHCHCHCH])(CH2CHCCH2)*": 2, "Ir(CH2CHCHCH2CCHCHCHCH)*": 1, "Ir(cyclo[C(CH2CHCHCH2)CHCHCHCH])*": 1, "others": 4}, "formation_energy_eV": {"reaction": "Ir(solid) + 9 CH4(g) → Ir(cyclo[CCHCHCHCH])(CH2CHCHCH2)* + 13 H2(g)", "rev-vdW-DF2": 5.85, "r²SCAN+rVV10": 6.44, "optB88-vdW": 6.03, "RPBE": 9.02, "range": "3.17 eV, 46% of their mean size (0.59 eV without RPBE)", "signs": "agree"}, "in_rev-vdW-DF2": {"bonded": "Ir to 5 Ir; C to 1 Ir (×8)", "bonds_to_the_slab_Å": {"Ir1–Ir(s)": [2.58, 2.61, 2.65, 2.74, 2.78], "C5–Ir(s)": [2.15], "C7–Ir(s)": [2.27], "C9–Ir(s)": [2.14], "C12–Ir(s)": [2.13], "C13–Ir(s)": [2.21], "C15–Ir(s)": [2.23], "C17–Ir(s)": [2.23], "C19–Ir(s)": [2.21]}, "own_bonds_Å": {"Ir1–C2": 2.11, "C2–C5": 1.49, "C5–C7": 1.47, "C7–C9": 1.43, "Ir1–C12": 2.15, "C12–C13": 1.51, "C13–C15": 1.44, "C15–C17": 1.47, "C12–C19": 1.5, "C17–C19": 1.44}, "bader_charge_e": -0.28, "bader_charges_e": {"Ir1": 0.24, "C2": -0.13, "C5": -0.08, "C7": -0.08, "C9": -0.11, "C12": -0.23, "C13": -0.1, "C15": -0.09, "C17": -0.09, "C19": -0.1}, "work_function_eV": {"clean": 5.53, "with_it": 4.7}, "d_band_centre_of_the_bonded_atoms_when_clean_eV": -2.04, "largest_move_of_a_slab_atom_Å": 0.13, "wavenumbers_cm-1": "72 81 110 116 129 138 178 207 233 279 326 329 382 405 412 478 508 542 568 621 651 740 744 756 785 789 817 835 864 868 893 923 936 967 981 1005 1027 1035 1060 1066 1163 1173 1210 1246 1270 1299 1338 1379 1386 1437 2932 2957 2993 3005 3025 3076 3082 3085 3095 3106", "poses_and_their_eV_above_it_on_the_structures_mesh": [["Ir to 5 Ir; C to 1 Ir (×8)", 0.0], ["Ir to 5 Ir; C to 1 Ir (×7)", 0.36], ["Ir to 5 Ir; C to 1 Ir (×7)", 0.38]], "structure_Å": "Ir1 0.00 0.00 0.82; C2 -0.92 0.65 2.61; H3 -0.22 1.32 3.13; H4 -1.09 -0.25 3.21; C5 -2.18 1.31 2.19; H6 -3.11 0.92 2.64; C7 -2.17 2.77 2.02; H8 -1.17 3.24 2.01; C9 -3.31 3.62 2.21; H10 -4.25 3.17 2.54; H11 -3.13 4.63 2.59; C12 2.02 0.37 1.43; C13 3.09 -0.63 1.81; H14 2.85 -1.66 2.08; C15 4.29 0.06 2.22; H16 5.09 -0.38 2.82; C17 4.00 1.51 2.22; H18 4.58 2.22 2.81; C19 2.63 1.69 1.82; H20 2.03 2.55 2.10; Ir(s) -0.29 1.32 -1.38; Ir(s) 0.27 -1.44 -1.39; Ir(s) 2.10 0.37 -0.70; Ir(s) -2.52 0.82 0.12; Ir(s) -1.94 -1.83 0.04; Ir(s) -3.09 3.53 0.08; Ir(s) 4.48 -0.57 0.09; Ir(s) 3.93 2.17 0.09"}, "notes_on_the_results": {"doubts": ["It has a ring that lies on the slab, and holds its Ir by only one carbon, so it's well on the way to splitting."]}, "run_times": ["a search for a fragment's poses with the learned potential PET-MAD (140 atoms): 2,108 s on 16 vCPUs (AMD EPYC).", "relaxations with a learned potential, and not DFT (140 atoms): 38 s on one shared H100.", "rev-vdW-DF2 relaxation of a slab, 5 runs (120 to 140 atoms): 117 to 1,252 s each on 16 vCPUs (AMD EPYC, Intel Xeon).", "rev-vdW-DF2 single point on a slab, with a search for lower electronic states, 3 runs (120 to 140 atoms): 74 to 1,333 s each on 16 vCPUs (AMD EPYC, Intel Xeon).", "r²SCAN+rVV10 single point on a slab, with a search for lower electronic states, 2 runs (120 to 140 atoms): 294 to 456 s each on 16 vCPUs (AMD EPYC).", "optB88-vdW single point on a slab, with a search for lower electronic states, 2 runs (120 to 140 atoms): 106 to 292 s each on 16 vCPUs (AMD EPYC, Intel Xeon).", "RPBE single point on a slab, with a search for lower electronic states, 2 runs (120 to 140 atoms): 81 to 82 s each on 16 vCPUs (AMD EPYC).", "rev-vdW-DF2 force constants of an adsorbate by finite differences in the DFT code, 4 runs (140 atoms): 1,723 to 2,778 s each on 16 vCPUs (AMD EPYC, Intel Xeon)."]}